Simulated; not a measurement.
{"property": "capture of carriers at a defect's level", "host": "α-quartz SiO₂", "formula": "SiO2", "space_group": "P3_221", "defect": "As on a site of Si next to B on a site of Si", "symbol": "As_Si–B_Si", "level": "(+1/0)", "series": ["Capture at the levels of As_Si–B_Si in α-quartz SiO₂", "Capture at the (+1/0) level of As_Si in α-quartz SiO₂, alone and with a neighbouring defect", "Capture at the (+1/0) level of B_Si in α-quartz SiO₂, alone and with a neighbouring defect"], "method": "Every value is calculated by DFT, and not measured, in our plane-wave PAW DFT code. Each is under its method's name: the screened hybrid HSE06; DD-r²SCAN, which is r²SCAN with a share of 1/ε∞ = 0.417 of unscreened exact exchange; the middle-range hybrid HISS; or plain r²SCAN, whose gap is too narrow. The cell has 144 sites, on r²SCAN's lattice, with one mean-value k-point and smooth cutoffs centred on 510 eV (HSE06 and HISS) and 540 eV (DD-r²SCAN and r²SCAN). Each charge's start came from a search of many sites, shapes and spins in r²SCAN and HSE06, on an earlier build. HSE06 relaxed those starts. To find two states that a downhill path joins, one charge's structure is then given the other charge and relaxed. Each method relaxed both states at those spins, and followed each along the line through the minima, with closed shells kept unpolarised. Lower electronic states were searched for at both minima's structures, and not at the other points. The points take a looser SCF tolerance than the default, which moved a test's energy by under 0.2 meV. Where the carrier leaves its orbital on the defect, the difference of the two curves is extended as a straight line. Levels have Kumagai and Oba's correction (Phys. Rev. B 89, 195205), and count from that method's own band edges. The ions beyond the cell are added, as a second vibration that a point charge displaces, to the relaxation energies, Huang–Rhys factors, light, barriers and cross-sections. Cross-sections follow Alkauskas, Yan and Van de Walle (Phys. Rev. B 90, 075202), on each method's anharmonic curves. All take HSE06's electron–phonon coupling with the bands within 26 meV of the edge, uncorrected for the cell's charge, and a point charge's Sommerfeld factor at HSE06's harmonic mean mass. That analysis is by our own code. There is no spin–orbit coupling, dispersion term, vibrational entropy or narrowing of the gap by vibrations.", "lab_check": {"result": "This kind missed most of the marks that were set before it was compared with measurements. Only its levels passed. The figures are HSE06's, mostly for Si, Ge and GaN, and no gate oxide or silicon nitride was checked.", "levels": "Passed in HSE06 and DD-r²SCAN, and missed in the other two. 55 of 57 were found, and missed by 0.13 eV on average (10% of the gap), and by up to 0.67. DD-r²SCAN's missed by 0.13, HISS's by 0.18 and r²SCAN's by 0.28. Differences within a host missed by 0.14 eV, which is 90% of their mean size, though those over 0.2 eV had the right sign in 93% of pairs. The only three in oxides (Ga₂O₃ and ZnO) were all about 0.4 eV too shallow (34 to 71% of their depth). HSE06's gaps of GaN and AlN are 8% too narrow, and the other hybrids' 5 to 16% too wide. Oxides' gaps may be further off.", "relaxation_energies": "Missed. 20 were too large by 0.17 eV on average (53% of the measured mean), as an offset and not a factor, and the other hybrids' were larger still. In GaN about 0.07 eV of that comes from how the measured ones are defined. Changes within a host were good to 28%, and those over 0.1 eV had the right sign in 96% of pairs. Ten phonon energies were 37% too low, largely as they leave out the ions beyond the cell.", "light": "Missed. All 16 energies were too low, by 0.45 eV on average (17%; DD-r²SCAN's missed by 12% and HISS's by 11%) and by up to 1.3 in ZnO, though changes over 0.2 eV within a host all had the right sign. Ten widths in GaN were within 11% on average, but their order was unreliable.", "cross_sections": "Missed badly. 30 of 44 got a value. The 16 that release under three times their relaxation energy were off by a median factor of 10, and by up to 10⁵. The other 14 were off by a median factor of about 6,000, and by up to 10¹⁰ or more, nearly all too low, as were all 7 at attractive centres.", "barriers": "Missed. The cross-sections' own had a value for only 11, which missed by 0.02 eV on average, or as much as their size. Of the 16 classical barriers on the curves, 8 were under 0.1 eV, and the rest were 0.12 to 2.3 eV. So a high barrier or a small cross-section here doesn't show that the real capture is slow."}, "known_error": "A random sample, of 69 levels of 25 defects, was repeated in HSE06 in a cell about twice as large, at one k-point. In gaps over 2 eV the levels moved by 0.3% of the gap on average, the relaxation energies by 1.5% of their mean and the barriers by 5% of theirs. In narrower gaps those were 1.3%, 7% and 27%, the last mostly in a few cases. Cross-sections typically moved under twofold, but at worst by over 10⁵ (in Ge). By the later, fuller set of those repeats, about one in nine distances between the minima, and one in seven Huang–Rhys factors, moved by 10% or more. Searching 26 crossings in all coordinates changed their barriers by about 20% of their mean, and lowered 5 by over 0.1 eV. In a small cell, VASP's HSE06 repeated 172 sums of the two relaxation energies to 0.3% of their mean in the wider gaps, and to 0.5% in the narrower. In one more it ended in another electronic state, and was 55% higher. A barrier that rests on an extended curve is rough. Searching 61 defects again, with three times the random moves, found a lower state at 7 of their 183 stable charges (4%).", "definitions": "Q is the mass-weighted distance along the straight line from the higher charge's minimum (x = 0) to the lower's (x = 1). A charge's relaxation energy is its energy at the other's structure above its own minimum. Its phonon energy is from the cell's curvature along Q about that minimum, and its Huang–Rhys factor counts the phonons in its relaxation. A barrier on the curves is the least classical energy at which the two states meet, with the carrier at its band's edge. Tunnelling or a crossing off the line can make a real activation energy far lower, and a repulsive centre's field adds to it. Marcus's is (released − λ)²/4λ, for the mean relaxation energy λ, where the two are within twofold. A capture is inverted if it releases more than the final charge's relaxation energy. Light's energies are vertical ones, between the level and that band's edge. They're given where they lie in the gap and both charges keep the carrier on the defect, and don't show that it glows. A width is at half height, for a Gaussian. It takes one vibration along the line for all those in the cell, and so is narrower than they would give wherever soft and stiff ones both take part. A cross-section is for direct capture by many phonons alone, into one final structure, and is the coefficient over √(3kT/m), with the density-of-states mass. It leaves out capture through excited or hydrogen-like states, other vibrations, Auger capture and light, so a real one can be far larger. The carrier is taken to be in its band, though many oxides trap holes by themselves. A host's atom between the sites, with an empty site beside it, has sometimes just swung aside by about 1 Å, with its bonds whole. A small v is a vacancy.", "notes_with_values_in_HSE06_unless_they_name_another_method": ["Some of these results are doubtful; see the notes after them."], "band_gap_eV": {"HSE06": 7.82, "DD-r²SCAN": 10.58, "HISS": 8.97, "r²SCAN": 6.61}, "level_above_valence_band_eV": {"HSE06": 0.74, "DD-r²SCAN": 2.41, "HISS": 1.27, "r²SCAN": 0.09}, "distance_between_the_minima_u½Å": {"HSE06": 2.31, "DD-r²SCAN": 2.02, "HISS": 1.97, "r²SCAN": 1.89}, "longest_move_of_an_atom_Å": {"HSE06": 0.25, "DD-r²SCAN": 0.28, "HISS": 0.24, "r²SCAN": 0.21}, "part_of_each_relaxation_energy_from_ions_beyond_the_cell_eV": 0.33, "states": [{"charge": 1, "net_spin_μB": 1, "structure_in_HSE06": "One As lies on a 4-fold site of Si, with 4 O at 1.66 to 1.68 Å. One B lies on a 4-fold site of Si, with 4 O at 1.39 to 1.51 Å. Those two atoms are 2.92 Å apart.", "relaxation_is_a_rough_one_from_an_extended_curve_in": "HSE06 and r²SCAN", "relaxation_energy_eV": {"HSE06": 1.12, "DD-r²SCAN": 1.67, "HISS": 1.45, "r²SCAN": 0.9}, "phonon_energy_meV": {"HSE06": 40, "DD-r²SCAN": 50, "HISS": 51, "r²SCAN": 32}, "Huang_Rhys_factor": {"HSE06": 23.0, "DD-r²SCAN": 29.0, "HISS": 25.0, "r²SCAN": 21.0}}, {"charge": 0, "net_spin_μB": 0, "structure_in_HSE06": "One As lies on a 4-fold site of Si, with 4 O at 1.63 to 1.69 Å. One B lies on a 4-fold site of Si, with 4 O at 1.42 to 1.67 Å. Those two atoms are 3.06 Å apart.", "relaxation_energy_eV": {"HSE06": 1.59, "DD-r²SCAN": 2.14, "HISS": 1.96, "r²SCAN": 1.06}, "phonon_energy_meV": {"HSE06": 45, "DD-r²SCAN": 71, "HISS": 66, "r²SCAN": 41}, "Huang_Rhys_factor": {"HSE06": 31.0, "DD-r²SCAN": 28.0, "HISS": 27.0, "r²SCAN": 20.0}}], "electron_capture": {"reaction": "As_Si–B_Si(+1) + e⁻ → As_Si–B_Si(0)", "centre": "attractive", "energy_released_eV": {"HSE06": 7.08, "DD-r²SCAN": 8.17, "HISS": 7.71, "r²SCAN": 6.51}, "barrier_on_the_curves_eV": {"HSE06": "over 2.5", "DD-r²SCAN": "over 2.5", "HISS": "over 2.5", "r²SCAN": "over 2.5"}, "Marcus's_barrier_eV": {"HSE06": "over 2.5", "DD-r²SCAN": "over 2.5", "HISS": "over 2.5", "r²SCAN": "over 2.5"}, "emitted_light_eV": {"HSE06": 5.49, "DD-r²SCAN": 6.03, "HISS": 5.75, "r²SCAN": 5.45}, "its_width_at_0_K_eV": {"HSE06": 0.76, "DD-r²SCAN": 0.89, "HISS": 0.86, "r²SCAN": 0.67}, "absorbed_light_that_frees_the_carrier_eV": {"DD-r²SCAN": 9.84}, "doubts_on_the_cross_section": "In HSE06 the capture releases over three times its relaxation energy, where one vibration gives far too little, and other routes usually take over. An attractive centre often captures much faster through its hydrogen-like states.", "direct_multiphonon_cross_section_at_300_K_cm²": {"HSE06": "under 1e-24", "DD-r²SCAN": "under 1e-24", "HISS": "under 1e-24", "r²SCAN": "under 1e-24"}, "in_HSE06": {"coupling_eV_per_u½Å": 0.025, "coupling_taken_at": "As_Si–B_Si(+1)", "Sommerfeld_factor_at_300_K": 25.0}}, "hole_capture": {"reaction": "As_Si–B_Si(0) + h⁺ → As_Si–B_Si(+1)", "centre": "neutral", "energy_released_eV": {"HSE06": 0.74, "DD-r²SCAN": 2.41, "HISS": 1.27, "r²SCAN": 0.09}, "barrier_rests_on_an_extended_curve_in": "HSE06, DD-r²SCAN, HISS and r²SCAN", "barrier_on_the_curves_eV": {"HSE06": 0.04, "HISS": 0.02}, "Marcus's_barrier_eV": {"HSE06": 0.07, "DD-r²SCAN": 0.03, "HISS": 0.03, "r²SCAN": 0.2}, "emitted_light_eV": {"DD-r²SCAN": 0.74}, "absorbed_light_that_frees_the_carrier_eV": {"HSE06": 2.33, "DD-r²SCAN": 4.55, "HISS": 3.23, "r²SCAN": 1.16}, "doubts_on_the_cross_section": "A value over 1.0e-14 cm² passes what s-wave scattering allows at 300 K, so it only shows that the capture is very fast.", "direct_multiphonon_cross_section_at_300_K_cm²": {"HSE06": 1.3e-14, "DD-r²SCAN": 2.6e-15, "HISS": 1.7e-14, "r²SCAN": 4.5e-17}, "its_range_among_the_hybrids_in_decades": 0.8, "in_HSE06": {"coupling_eV_per_u½Å": 0.042, "coupling_taken_at": "As_Si–B_Si(+1)", "Sommerfeld_factor_at_300_K": 1.0, "coefficient_at_300_K_cm³_per_s": 7.4e-08, "cross_section_cm²": {"150 K": 1.8e-14, "450 K": 1.1e-14}, "its_activation_energy_near_300_K_eV": -0.01}}, "agreement_between_methods": {"the_level_lies": {"in the gap's lower half": "HSE06, DD-r²SCAN, HISS and r²SCAN"}, "the_lower_barrier_on_the_curves_is": {"the hole's": "HSE06, DD-r²SCAN, HISS and r²SCAN"}, "the_electron's_capture_is": {"inverted": "HSE06, DD-r²SCAN, HISS and r²SCAN"}, "the_hole's_capture_is": {"not inverted": "HSE06, HISS and r²SCAN", "inverted": "DD-r²SCAN"}, "range_of_λ_among_the_hybrids_as_percent_of_its_mean": 33}, "atoms_in_HSE06": {"orbital_that_takes_the_carrier": "By Löwdin's projections at x = 0.5 and one k-point, which can make like atoms differ, it has 46% on O3 (mostly p), 30% on O2 (mostly p) and 5% on O8 (mostly p), and 3% on the half of the atoms that is furthest from the defect.", "bonds_and_near_distances_that_change_most_Å_from_+1_to_0": ["O2–O3 2.20 → 2.41", "O4–B1 1.506 → 1.671", "O3–Si1 1.696 → 1.591", "O3–B1 1.491 → 1.421", "Si2–O2 1.647 → 1.593", "O1–B1 1.386 → 1.424", "O9–Si1 1.593 → 1.620"], "columns": "atom | place at x = 0, in Å from the defect's middle | move to x = 1, in Å | moments at x = 0 and 1, in μB | Bader charges likewise", "nearest_atoms": ["As1 | 0.69 -0.93 0.88 | 0.01 0.07 -0.03 | 0.00 0.00 | 3.06 3.03", "B1 | -0.69 0.93 -0.88 | -0.07 0.16 -0.11 | 0.01 0.00 | 2.47 2.46", "O1 | -1.42 -0.11 -1.44 | -0.07 0.07 0.01 | 0.01 0.00 | -1.65 -1.66", "O2 | 0.08 1.74 -1.79 | 0.07 -0.16 -0.18 | 0.35 0.00 | -1.36 -1.65", "O3 | -1.55 2.03 -0.36 | 0.00 0.04 0.01 | 0.52 0.00 | -1.19 -1.65", "O4 | 0.19 0.52 0.27 | 0.04 0.06 -0.01 | 0.00 0.00 | -1.33 -1.25", "O5 | 2.21 -0.67 1.54 | 0.03 -0.02 -0.02 | 0.00 0.00 | -1.42 -1.44", "O6 | 0.76 -2.11 -0.30 | 0.00 0.01 0.00 | 0.00 0.00 | -1.41 -1.43", "O7 | -0.28 -1.53 2.11 | 0.03 0.03 -0.01 | 0.00 0.00 | -1.41 -1.43", "Si1 | -1.65 3.21 0.86 | -0.02 -0.06 -0.04 | 0.02 0.00 | 3.34 3.35", "Si2 | 0.68 3.05 -2.60 | 0.01 -0.11 -0.02 | 0.01 0.00 | 3.35 3.35", "O8 | -2.72 2.65 1.92 | 0.01 0.02 0.06 | 0.03 0.00 | -1.65 -1.68", "O9 | -2.15 4.55 0.15 | -0.07 0.01 0.08 | 0.01 0.00 | -1.67 -1.68"]}, "curves_in_HSE06": {"columns": "x | Q in u½Å | the cell's energy in eV above its own minimum, of As_Si–B_Si(+1) | of As_Si–B_Si(0). Brackets mark a point that the curve leaves out, as one charge's electrons are changing their state there or before it, and a dash one that wasn't obtained.", "points": ["-1.48 | -3.42 | 2.616 | 7.754", "-1.11 | -2.56 | 1.413 | 5.584", "-0.74 | -1.72 | 0.614 | 3.816", "-0.39 | -0.89 | 0.159 | 2.411", "0.00 | 0.00 | 0.000 | 1.258", "0.25 | 0.58 | 0.060 | 0.710", "0.50 | 1.15 | 0.225 | 0.317", "0.75 | 1.73 | 0.459 | 0.080", "1.00 | 2.31 | (0.712) | 0.000", "1.33 | 3.07 | (1.068) | 0.143", "1.68 | 3.87 | (1.584) | 0.605", "2.03 | 4.67 | – | 1.404", "2.39 | 5.51 | – | 2.602"]}, "host_crystal": {"primitive_cell_Å": ["4.9192 0.0000 0.0000", "-2.4596 4.2602 0.0000", "0.0000 0.0000 5.4160"], "supercell_matrix": [[-2, 1, 0], [-2, -3, 0], [2, 1, 2]], "nearest_image_Å": 13, "means_over_directions_in_r²SCAN": {"optical_permittivity": 2.4, "static_permittivity": 4.5, "mean_longitudinal_optical_phonon_meV": 124}, "masses_of_one_band_and_valley_in_HSE06": {"electron": {"density_of_states": 0.49, "harmonic_mean": 0.49}, "hole": {"density_of_states": 4.2, "harmonic_mean": 3.0}}}, "notes_on_the_results": {"notes_with_values_in_HSE06_unless_they_name_another_method": ["In HISS the carrier changes its orbital on the defect between the minima. The curves keep to one orbital, so barriers beyond that change are less sure.", "A level that involves a strongly relaxed state can depend on the cell. "]}, "run_times": ["HSE06 relaxation and search for lower electronic states in our DFT code, 3 runs (144 atoms): 16 to 31 s each on one H100.", "HSE06 in our DFT code: both charges' relaxations, the points of both curves, and the searches for lower electronic states (144 atoms): 124 s on one H100.", "HSE06 relaxation of the perfect supercell, and band edges in the primitive cell, in our DFT code (144 atoms): 15 s on one H200.", "HSE06 electron–phonon couplings with the band edges in our DFT code (144 atoms): 120 s on one H100.", "DD-r²SCAN in our DFT code: both charges' relaxations, the points of both curves, and the searches for lower electronic states (144 atoms): 209 s on one H100.", "DD-r²SCAN relaxation of the perfect supercell, and band edges in the primitive cell, in our DFT code (144 atoms): 14 s on one H200.", "HISS in our DFT code: both charges' relaxations, the points of both curves, and the searches for lower electronic states (144 atoms): 233 s on one H100.", "HISS relaxation of the perfect supercell, and band edges in the primitive cell, in our DFT code (144 atoms): 24 s on one H200.", "r²SCAN in our DFT code: both charges' relaxations, the points of both curves, and the searches for lower electronic states (144 atoms): 618 s on 32 vCPUs (AMD EPYC 9755).", "r²SCAN relaxation of the perfect supercell, and band edges in the primitive cell, in our DFT code (144 atoms): 10 s on 32 vCPUs (AMD EPYC)."]}